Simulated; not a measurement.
{"formula": "MgVSi2O6", "space_group": "C2/c", "property": "infrared spectrum", "method": {"name": "r²SCAN+U (U = 1 eV on V), from the harmonic vibrations at Γ and the Born charges, with those charges from Berry phases, and with the electronic permittivity in HSE06", "program": "dft", "known_error": "In our tests of r²SCAN on 200 measured infrared and Raman lines of 41 crystals, half of the frequencies were within 1.6% and nine in ten within 7%, soft ones worst, but no intensity was compared with a measurement; none of those tests was on a magnet."}, "notes": ["In our tests HSE06's electronic permittivity was 5% below the measured one in MnO, and 7 to 25% below PBEsol+U's in four oxides.", "By symmetry, the optical modes are 14Ag + 16Bg, seen in Raman spectra alone; and 13Au + 14Bu, seen in infrared spectra alone.", "Only a few kinds of bond are examined in naming a mode's motion, so it may also stretch others.", "The lines are at their harmonic, transverse frequencies. Stability away from Γ wasn't calculated. Intensities are areas, averaged over directions and for a mole of the formula as it's written. A relative one has the largest as 100, and is null where symmetry forbids the line. Brackets give the direction of the field that is absorbed. Only the main shares of the kinetic energy are given.", "The remaining notes are on the crystal's structure and ground state.", "In our tests on oxides, the gap in r²SCAN with a U missed measured ones by 0.5 eV on average, and was about as often too wide as too narrow.", "r²SCAN+U can choose the wrong magnetic order, or give one to a crystal that really has none."], "caution": "Some of these results are doubtful; see the notes after them.", "values": {"infrared_active_lines": 27, "strongest_line_cm-1": 947, "its_intensity_km_per_mol": 1083, "total_intensity_km_per_mol": 6929, "highest_polar_longitudinal_frequency_cm-1": 1149, "lines": [{"frequency_cm-1": 115, "symmetry": "Ag", "relative_intensity": null, "raman_active": true, "kinetic_energy": "O 70%, Si 27%"}, {"frequency_cm-1": 137, "symmetry": "Bg", "relative_intensity": null, "raman_active": true, "kinetic_energy": "O 38%, Si 27%, V 25%"}, {"frequency_cm-1": 154, "symmetry": "Bu (⊥ b)", "relative_intensity": 0, "raman_active": false, "kinetic_energy": "O 82%"}, {"frequency_cm-1": 154, "symmetry": "Bg", "relative_intensity": null, "raman_active": true, "kinetic_energy": "O 77%, Si 16%"}, {"frequency_cm-1": 170, "symmetry": "Bg", "relative_intensity": null, "raman_active": true, "kinetic_energy": "O 43%, Mg 30%, V 24%"}, {"frequency_cm-1": 193, "symmetry": "Ag", "relative_intensity": null, "raman_active": true, "kinetic_energy": "Mg 41%, O 35%, Si 24%"}, {"frequency_cm-1": 202, "symmetry": "Au (∥ b)", "relative_intensity": 7, "raman_active": false, "kinetic_energy": "O 66%, V 19%"}, {"frequency_cm-1": 206, "symmetry": "Ag", "relative_intensity": null, "raman_active": true, "kinetic_energy": "O 51%, V 32%"}, {"frequency_cm-1": 216, "symmetry": "Bu (⊥ b)", "relative_intensity": 1, "raman_active": false, "kinetic_energy": "Mg 31%, O 30%, V 29%"}, {"frequency_cm-1": 249, "symmetry": "Bg", "relative_intensity": null, "raman_active": true, "kinetic_energy": "Mg 41%, V 36%, O 19%"}, {"frequency_cm-1": 262, "symmetry": "Ag", "relative_intensity": null, "raman_active": true, "kinetic_energy": "O 39%, V 35%, Si 23%"}, {"frequency_cm-1": 264, "symmetry": "Bu (⊥ b)", "relative_intensity": 2, "raman_active": false, "kinetic_energy": "O 54%, Mg 23%, V 16%"}, {"frequency_cm-1": 269, "symmetry": "Bg", "relative_intensity": null, "raman_active": true, "kinetic_energy": "V 45%, O 24%, Mg 21%"}, {"frequency_cm-1": 269, "symmetry": "Au (∥ b)", "relative_intensity": 12, "raman_active": false, "kinetic_energy": "Mg 66%, O 20%"}, {"frequency_cm-1": 277, "symmetry": "Bu (⊥ b)", "relative_intensity": 5, "raman_active": false, "kinetic_energy": "O 58%, V 32%"}, {"frequency_cm-1": 296, "symmetry": "Ag", "relative_intensity": null, "raman_active": true, "kinetic_energy": "O 52%, Mg 27%"}, {"frequency_cm-1": 316, "symmetry": "Bu (⊥ b)", "relative_intensity": 26, "raman_active": false, "kinetic_energy": "Mg 44%, V 27%, O 27%"}, {"frequency_cm-1": 318, "symmetry": "Ag", "relative_intensity": null, "raman_active": true, "kinetic_energy": "O 77%, Mg 17%"}, {"frequency_cm-1": 318, "symmetry": "Bg", "relative_intensity": null, "raman_active": true, "kinetic_energy": "O 66%, V 16%"}, {"frequency_cm-1": 325, "symmetry": "Au (∥ b)", "relative_intensity": 4, "raman_active": false, "kinetic_energy": "O 50%, V 41%"}, {"frequency_cm-1": 338, "symmetry": "Au (∥ b)", "relative_intensity": 1, "raman_active": false, "kinetic_energy": "O 82%"}, {"frequency_cm-1": 341, "symmetry": "Bg", "relative_intensity": null, "raman_active": true, "kinetic_energy": "O 59%, V 25%"}, {"frequency_cm-1": 358, "symmetry": "Bu (⊥ b)", "relative_intensity": 0, "raman_active": false, "kinetic_energy": "O 55%, Si 21%"}, {"frequency_cm-1": 365, "symmetry": "Bg", "relative_intensity": null, "raman_active": true, "kinetic_energy": "O 82%"}, {"frequency_cm-1": 379, "symmetry": "Ag", "relative_intensity": null, "raman_active": true, "kinetic_energy": "O 79%"}, {"frequency_cm-1": 389, "symmetry": "Au (∥ b)", "relative_intensity": 0, "raman_active": false, "kinetic_energy": "O 67%, Si 31%"}, {"frequency_cm-1": 406, "symmetry": "Bu (⊥ b)", "relative_intensity": 14, "raman_active": false, "kinetic_energy": "O 59%, Mg 27%"}, {"frequency_cm-1": 415, "symmetry": "Au (∥ b)", "relative_intensity": 8, "raman_active": false, "kinetic_energy": "O 92%"}, {"frequency_cm-1": 420, "symmetry": "Ag", "relative_intensity": null, "raman_active": true, "kinetic_energy": "O 86%"}, {"frequency_cm-1": 456, "symmetry": "Bu (⊥ b)", "relative_intensity": 13, "raman_active": false, "kinetic_energy": "O 78%"}, {"frequency_cm-1": 460, "symmetry": "Bg", "relative_intensity": null, "raman_active": true, "kinetic_energy": "O 59%, Mg 25%"}, {"frequency_cm-1": 465, "symmetry": "Bg", "relative_intensity": null, "raman_active": true, "kinetic_energy": "Si 37%, O 35%, Mg 18%"}, {"frequency_cm-1": 466, "symmetry": "Au (∥ b)", "relative_intensity": 0, "raman_active": false, "kinetic_energy": "O 63%, Si 29%"}, {"frequency_cm-1": 483, "symmetry": "Au (∥ b)", "relative_intensity": 42, "raman_active": false, "kinetic_energy": "O 79%, Si 20%"}, {"frequency_cm-1": 497, "symmetry": "Ag", "relative_intensity": null, "raman_active": true, "kinetic_energy": "O 75%, Si 25%"}, {"frequency_cm-1": 500, "symmetry": "Bu (⊥ b)", "relative_intensity": 91, "raman_active": false, "kinetic_energy": "O 61%, Mg 21%, Si 15%"}, {"frequency_cm-1": 503, "symmetry": "Bg", "relative_intensity": null, "raman_active": true, "kinetic_energy": "O 94%"}, {"frequency_cm-1": 529, "symmetry": "Au (∥ b)", "relative_intensity": 0, "raman_active": false, "kinetic_energy": "O 91%"}, {"frequency_cm-1": 530, "symmetry": "Bu (⊥ b)", "relative_intensity": 2, "raman_active": false, "kinetic_energy": "O 44%, Si 40%"}, {"frequency_cm-1": 550, "symmetry": "Ag", "relative_intensity": null, "raman_active": true, "kinetic_energy": "O 59%, Si 38%"}, {"frequency_cm-1": 558, "symmetry": "Bg", "relative_intensity": null, "raman_active": true, "kinetic_energy": "O 66%, Si 19%"}, {"frequency_cm-1": 621, "symmetry": "Bu (⊥ b)", "relative_intensity": 18, "raman_active": false, "kinetic_energy": "O 58%, Si 37%"}, {"frequency_cm-1": 656, "symmetry": "Ag", "relative_intensity": null, "raman_active": true, "kinetic_energy": "O 69%, Si 27%"}, {"frequency_cm-1": 726, "symmetry": "Bg", "relative_intensity": null, "raman_active": true, "kinetic_energy": "Si 81%, O 17%", "motion": "stretches Si–O"}, {"frequency_cm-1": 743, "symmetry": "Au (∥ b)", "relative_intensity": 0, "raman_active": false, "kinetic_energy": "Si 80%, O 19%", "motion": "stretches Si–O"}, {"frequency_cm-1": 893, "symmetry": "Bg", "relative_intensity": null, "raman_active": true, "kinetic_energy": "O 77%, Si 23%", "motion": "stretches Si–O"}, {"frequency_cm-1": 902, "symmetry": "Au (∥ b)", "relative_intensity": 31, "raman_active": false, "kinetic_energy": "O 79%, Si 21%", "motion": "stretches Si–O"}, {"frequency_cm-1": 936, "symmetry": "Ag", "relative_intensity": null, "raman_active": true, "kinetic_energy": "O 78%, Si 22%", "motion": "stretches Si–O"}, {"frequency_cm-1": 937, "symmetry": "Bu (⊥ b)", "relative_intensity": 99, "raman_active": false, "kinetic_energy": "O 79%, Si 21%", "motion": "stretches Si–O"}, {"frequency_cm-1": 947, "symmetry": "Bu (⊥ b)", "relative_intensity": 100, "raman_active": false, "kinetic_energy": "O 66%, Si 34%", "motion": "stretches Si–O"}, {"frequency_cm-1": 993, "symmetry": "Ag", "relative_intensity": null, "raman_active": true, "kinetic_energy": "O 62%, Si 38%", "motion": "stretches Si–O"}, {"frequency_cm-1": 1002, "symmetry": "Au (∥ b)", "relative_intensity": 43, "raman_active": false, "kinetic_energy": "O 89%", "motion": "stretches Si–O"}, {"frequency_cm-1": 1017, "symmetry": "Bg", "relative_intensity": null, "raman_active": true, "kinetic_energy": "O 84%, Si 16%", "motion": "stretches Si–O"}, {"frequency_cm-1": 1037, "symmetry": "Bg", "relative_intensity": null, "raman_active": true, "kinetic_energy": "O 63%, Si 37%", "motion": "stretches Si–O"}, {"frequency_cm-1": 1042, "symmetry": "Ag", "relative_intensity": null, "raman_active": true, "kinetic_energy": "O 68%, Si 32%", "motion": "stretches Si–O"}, {"frequency_cm-1": 1049, "symmetry": "Bu (⊥ b)", "relative_intensity": 55, "raman_active": false, "kinetic_energy": "O 63%, Si 37%", "motion": "stretches Si–O"}, {"frequency_cm-1": 1061, "symmetry": "Au (∥ b)", "relative_intensity": 62, "raman_active": false, "kinetic_energy": "O 61%, Si 39%", "motion": "stretches Si–O"}]}, "structure": {"cell": {"a": 10.124, "b": 8.864, "c": 5.326, "beta": 111.87}, "sites": [["Mg", "4e", 0, 0.237, 0.25], ["V", "4e", 0, 0.5902, 0.25], ["Si", "8f", 0.2056, 0.0898, 0.697], ["O", "8f", 0.1184, 0.2431, 0.6509], ["O", "8f", 0.1226, 0.4018, 0.1743], ["O", "8f", 0.1524, 0.0297, 0.3779]], "relaxed_in": "r²SCAN+U (U = 1 eV on V)", "starting_structure": "a calculated one from the Alexandria database"}, "ground_state": {"method": "r²SCAN+U", "program": "dft", "energy_above_hull_meV_per_atom": 21, "magnetic_order": "antiferromagnetic"}, "notes_on_the_results": {"notes": ["The second strongest line, at 937 cm⁻¹, is 99% as strong as the strongest, so a small error could make them change places.", "The Born charges, as means over directions and each element's atoms, are 2.11 for Mg, 1.93 for V, 3.31 for Si and −1.78 for O. A line's dipole needn't follow from the mean Born charges, since their principal values run from −2.85 to −1.14 for O."]}, "run_times": {"this_property": ["r²SCAN+U finite-difference Γ-point phonons with their ground state (20 atoms, 75 k-points, spin-polarised): 15 min on 16 vCPUs (Intel Xeon).", "r²SCAN+U single point with Berry-phase polarisation, 31 runs (20 atoms, 150 k-points, spin-polarised): 18 to 57 s each on 16 vCPUs, summing to 20 min.", "HSE06 single point (20 atoms, 24 k-points, spin-polarised): 45 s on 16 vCPUs (Intel Xeon).", "HSE06 DFPT permittivity and Born charges with their ground state (20 atoms, 24 k-points, further k-points of its own for the field's response, spin-polarised): 5.7 min on 32 vCPUs (Intel Xeon).", "Together these used 13 vCPU-hours."]}}